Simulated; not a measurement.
{"property": "XPS core-level shifts at a defect", "host": "silicon", "formula": "Si", "space_group": "Fd-3m", "defect": "Bi on a site of Si next to C on a site of Si", "symbol": "Bi_Si–C_Si(-1)", "charge": -1, "series": ["Core-level shifts of C in silicon", "Core-level shifts of Bi in silicon", "Core-level shifts of the host's atoms around a guest on a site of Si next to C on a site of Si in silicon"], "method": "Every value is calculated by DFT, and not measured, in the plane-wave PAW program VASP 6.6.1. The cell has 216 sites, on a lattice from r²SCAN in our DFT code, with one mean-value k-point, a cutoff of 410 eV and the PAW files Bi_d, C and Si_GW. The start is the lowest state of this charge in an earlier search of many sites, shapes and spins, in r²SCAN and HSE06. Its relaxation is in the meta-GGA r²SCAN, as a closed shell. That state's bonds, charges and core levels are used to choose at most three atoms, within 5.5 Å of the defect. On that structure, r²SCAN, the screened hybrid HSE06 and the GGA PBEsol give each one's binding energy as the difference of two total energies (ΔSCF), without and with a whole core hole. Its electron leaves the cell, the valence electrons relax, and the atoms and the other core electrons are held. The hole has no spin, and there is no spin–orbit coupling. Such an energy holds a constant of the PAW file, so only its shift is given, from a reference in the same supercell. Our own code aligns each cell with the perfect one by its far atoms' core levels, and takes out the potential of a charged defect's images, as Kumagai and Oba's point charges (Phys. Rev. B 89, 195205) in the crystal's calculated static permittivity. The warm-ups start from neutral atoms' density, which in a charged cell draws a harmless warning from VASP's mixer (BRMIX).", "definitions": "A positive shift is to a higher binding energy. It's that between two peaks of one sample, with one Fermi level, in the limit of few defects. A defect that moves the Fermi level also moves all the peaks together, which isn't counted. A charged defect's own potential is counted, with no screening by free carriers or by a nearby defect of the other sign. The initial-state part is from the Kohn–Sham core level in the ground state, and the screening part is the rest, which is negative where the electrons screen the hole better than at the reference. The final state is the one that an SCF with a closed shell reached, and there are no satellites, widths or intensities. Few atoms lie beside a dilute defect, so a shift doesn't show that its peak could be seen. A small v is a vacancy.", "lab_check": "This method missed its lab check, whose mark was a mean miss of 25%. On 36 shifts of a host's atom with one or two known bonds changed, r²SCAN's mean miss was 0.63 eV, or 56% of the measured shifts' mean size (59% in HSE06 and 52% in PBEsol). Of the 34 that were measured at 0.3 eV or more, it gave 33 the right sign and 1 almost no shift, but it gave the smaller shift of Si–H in silicon the wrong sign. All are lines of O, C, Si, Ge or As, so no metal's line was checked, and none was measured at a lone defect in a bulk crystal. They are of the same bond at a surface, at an interface or in a film, where its strain, screening and charge differ. Our shift was too large in 13 of the 14 where our defect was charged (mostly O–H), and too small in 15 of the 22 where it was neutral. On 6 shifts between two forms of a guest, mostly in heavily doped or implanted samples, r²SCAN's mean miss was 2.55 eV (89%), with every sign right. Most of that miss is from two shifts in SiO₂ between forms of opposite charge, which it made about 2.5 times too large.", "known_error": "In our tests in r²SCAN, a cell about twice as large moved 35 shifts at 16 charged defects by a mean 0.02 eV (1.5% of their mean size) and at most 0.08, and 12 shifts at 6 neutral ones by a mean 0.04 eV (6%) and at most 0.15, at a deep defect in silicon. A cutoff of 600 eV with harder PAW files for the light elements moved 20 shifts by a mean 0.01 eV (0.7%). Like atoms' core levels in the perfect cells differ by up to 0.04 eV, and mostly by under 0.01, so a shift of under 0.1 eV means little. Searching 61 defects again, with three times the random moves, found a lower state at 7 of their 183 stable charges (4%).", "notes": ["With one k-point, atoms that should be alike beside a deep defect in silicon can differ in their places and shifts, and the most shifted of them is the one given. ", "Bi's PAW file holds its 5s and 5p shells frozen. It wasn't tested, but in our tests on gas molecules such files made W's and Pt's 4f shifts 31 and 4% larger than all-electron ΔSCF's in PySCF.", "In our tests on a few gas molecules, the frozen core of this PAW file for Si made Si 2p shifts about 10% larger than all-electron ΔSCF's in PySCF with bonds to F or Cl, and about 20% with bonds to O."], "lines": [{"line": "C 1s", "atom": "C1", "which": "the defect's own C", "neighbours_in_r²SCAN": "3 Si at 1.88 to 1.90 Å", "against": "the line of C_Si(0) in the same crystal", "shift_eV": {"r²SCAN": -1.97, "HSE06": -2.08, "PBEsol": -1.73}, "agreement_between_methods": "The three methods agree on the sign. They span 0.35 eV, or 18% of their mean size.", "parts_in_r²SCAN_eV": {"initial_state": -1.6, "screening": -0.37}, "alignment_and_images_included_in_r²SCAN_eV": -0.16, "reference_sites_in_r²SCAN": [{"neighbours": "4 Si at 2.01 to 2.02 Å"}]}, {"line": "Bi 4f", "atom": "Bi2", "which": "the defect's own Bi", "neighbours_in_r²SCAN": "3 Si at 2.65 to 2.66 Å and 1 C at 2.81 Å", "against": "the line of Bi_Si(+1) in the same crystal", "shift_eV": {"r²SCAN": -1.31, "HSE06": -1.32, "PBEsol": -1.17}, "agreement_between_methods": "The three methods agree on the sign. They span 0.15 eV, or 12% of their mean size.", "parts_in_r²SCAN_eV": {"initial_state": -1.21, "screening": -0.1}, "alignment_and_images_included_in_r²SCAN_eV": -0.45, "reference_sites_in_r²SCAN": [{"neighbours": "4 Si at 2.62 Å"}]}, {"line": "Si 2p", "atom": "Si6", "which": "the Si whose bonds the defect changes most, or one of several such, which is on or near a site of its own, 2.7 Å from the nearest part of the defect", "neighbours_in_r²SCAN": "3 Si at 2.31 to 2.34 Å and 1 Bi at 2.65 Å", "against": "the line of Si in the perfect crystal", "shift_eV": {"r²SCAN": -0.51, "HSE06": -0.52, "PBEsol": -0.45}, "agreement_between_methods": "The three methods agree on the sign. They span 0.07 eV, or 14% of their mean size.", "parts_in_r²SCAN_eV": {"initial_state": -0.34, "screening": -0.17}, "alignment_and_images_included_in_r²SCAN_eV": -0.19, "reference_sites_in_r²SCAN": [{"neighbours": "4 Si at 2.36 Å"}]}], "structure_in_r²SCAN": {"shape": "One C lies 0.72 Å from a 4-fold site of Si, with 3 Si at 1.88 to 1.90 Å. One Bi lies on a 4-fold site of Si, with 3 Si at 2.65 to 2.66 Å and 1 C at 2.81 Å. Those two atoms are 2.81 Å apart.", "largest_force_eV_per_Å": 0.02, "triplet_above_the_closed_shell_at_this_structure_and_k_point_eV": 0.46, "nearest_and_most_shifted_atoms": {"columns": "atom, x, y and z (Å from the defect's middle), and initial-state shift (eV; Bi 4f, C 1s and Si 2p) from its own site in the perfect crystal, or for one of the defect's own atoms from its reference", "rows": ["C1 0.801 0.799 0.836 -1.60", "Bi2 -0.801 -0.799 -0.836 -1.21", "Si3 1.662 -0.646 1.681 +0.05", "Si4 -0.645 1.661 1.681 +0.05", "Si5 1.656 1.655 -0.627 +0.08", "Si6 -2.483 0.444 -2.467 -0.34", "Si7 0.444 -2.482 -2.466 -0.33", "Si8 -2.448 -2.449 0.453 -0.26", "Si9 3.136 0.423 3.145 -0.41", "Si10 0.423 3.135 3.145 -0.41", "Si11 3.130 3.130 0.438 -0.39", "Si12 0.402 -2.217 3.031 -0.17", "Si13 -2.217 0.401 3.030 -0.17", "Si14 3.006 -2.219 0.410 -0.16", "Si15 -2.218 3.005 0.410 -0.16", "Si16 3.005 0.390 -2.197 -0.15", "Si17 1.778 1.777 4.507 -0.30", "Si18 4.499 1.777 1.790 -0.29", "Si19 1.777 4.498 1.790 -0.29"]}, "references": {"Bi_Si(+1)": "One Bi lies on a 4-fold site of Si, with 4 Si at 2.62 Å.", "C_Si(0)": "One C lies on a 4-fold site of Si, with 4 Si at 2.01 to 2.02 Å."}, "primitive_cell_Å": ["0.0000 2.7221 -2.7221", "-2.7221 -2.7221 0.0000", "0.0000 2.7221 2.7221"], "supercell_matrix": [[-3, -6, -3], [-3, 0, 3], [-3, 0, -3]], "nearest_image_Å": 16.3}, "run_times": ["r²SCAN relaxation in VASP, with core levels and a triplet's single point, 2 runs (216 atoms): 1,048 to 1,088 s each on 16 vCPUs (AMD EPYC, Intel Xeon).", "r²SCAN relaxation of the perfect cell in VASP, with core levels and Bader charges (216 atoms): 645 s on 16 vCPUs (AMD EPYC).", "r²SCAN relaxation in VASP, with core levels, a triplet's single point and Bader charges (216 atoms): 1,351 s on 16 vCPUs (AMD EPYC).", "r²SCAN single point in VASP, and its Bader charges in critic2 (216 atoms): 600 s on 16 vCPUs (AMD EPYC).", "r²SCAN single points without a core hole and with each, in VASP, from a semilocal warm-up, 4 runs (216 atoms): 837 to 2,396 s each on 16 vCPUs (AMD EPYC).", "HSE06 single point without a core hole, in VASP, from a semilocal warm-up, 4 runs (216 atoms): 1,360 to 1,664 s each on 16 vCPUs (AMD EPYC).", "HSE06 single point with a core hole, in VASP, from a semilocal warm-up, 6 runs (216 atoms): 1,426 to 2,372 s each on 16 vCPUs (AMD EPYC).", "PBEsol single points without a core hole and with each, in VASP, from a semilocal warm-up, 4 runs (216 atoms): 415 to 1,511 s each on 16 vCPUs (AMD EPYC).", "PBEsol single point without a core hole, in VASP, from a semilocal warm-up (216 atoms): 205 s on 16 vCPUs (AMD EPYC)."]}